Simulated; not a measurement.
{"formula": "PdS2", "space_group": "Pbca", "property": "relaxed structure and ground state", "method": {"name": "PBE+D3", "program": "dft", "in_general": "The crystal is relaxed with density functional theory in a plane-wave PAW code, using PBE+D3, with spin. That is PBE, a GGA functional, with the D3(BJ) correction for dispersion forces. DFT starts from a learned potential's guess (PET-MAD or PET-OMat) where that lies near the starting structure, and from the starting structure too where the guess goes far. A few collinear magnetic orders are tried wherever a moment survives, and the relaxation keeps the starting symmetry unless such an order lowers it. All this is at 0 K, for perfectly ordered crystals, without zero-point energy, spin–orbit coupling or a Hubbard U."}, "values": {"volume_Å3_per_atom": 18.23, "density_g_per_cm3": 5.18, "formation_energy_eV_per_atom": -0.302, "band_gap_eV": 0.0, "magnetic_order": "none"}, "structure": {"cell": {"a": 5.52, "b": 5.584, "c": 7.097}, "sites": [["Pd", "4a", 0, 0, 0], ["S", "8c", 0.1052, 0.1098, 0.4136]], "relaxed_in": "PBE+D3", "starting_structure": "a measured one from the Crystallography Open Database", "before_relaxation": {"space_group": "Pbca", "cell": {"a": 5.46, "b": 5.541, "c": 7.531}, "sites": [["Pd", "4a", 0, 0, 0], ["S", "8c", 0.107, 0.112, 0.425]]}}, "measured": ["Measured at an unlisted temperature: a = 5.460 Å, b = 5.541 Å and c = 7.531 Å (Grønvold and Røst, Acta Crystallographica 10, 329, 1957; COD 2310589). The relaxed volume is 4.0% smaller. In the measured cell, the relaxed fractional coordinates put every atom within 0.09 Å of its measured place."], "notes_on_the_results": {"notes": ["Relaxed PdS₂: space group Pbca, 12 atoms in the primitive cell, 18.23 Å³ per atom, 5.18 g/cm³", "Neighbours: Pd has 6 S (2 at 2.34, 2 at 2.35 and 2 at 3.05 Å) [PdS₄ square, angles 87 to 93°; 4 more S at 3.45 to 3.51 Å]. S has 1 S at 2.09 Å and 3 Pd (1 at 2.34, 1 at 2.35 and 1 at 3.05 Å). The shortest Pd–Pd distance is 3.93 Å.", "The strongest bonds, judged by their lengths, form layers, and the shortest contact between those is Pd–S at 3.05 Å. The longer bonds between the layers would make it count as three-dimensional if all were about 0.1 Å shorter, so calling it layered says little about how firmly the layers hold.", "Formation energy: −0.302 eV per atom, from fcc Pd (space group Fm-3m) and orthorhombic S₈ (space group Fddd).", "Magnetism: no moments. No lower state came from starting with parallel spins.", "Band gap (PBE+D3): none, as the valence and conduction bands overlap, by at least 0.50 eV. The density of states at the Fermi level, averaged over about 0.1 eV, is 0.20 per eV per atom."]}, "run_times": {"this_calculation": ["PBE+D3 single point, 4 runs (12 atoms): from 5 s (150 k-points, light settings) to 17 s (150 k-points, spin-polarised, light settings) on 4 vCPUs (AMD EPYC), summing to 37 s.", "PBE+D3 relaxation (12 atoms, 72 k-points, 13 steps): 59 s on 4 vCPUs (AMD EPYC).", "PBE+D3 relaxation, 2 runs (12 atoms): 16 s (200 k-points, 7 steps) and 22 s (420 k-points, 6 steps) on 16 vCPUs (AMD EPYC).", "PBE+D3 single point with band energies, 2 runs (12 atoms, 200 k-points): 8 s (bands at 205 k-points) and 10 s (bands at 571 k-points) on 16 vCPUs (AMD EPYC).", "PBE+D3 single point with band energies, 2 runs (12 atoms, 200 k-points): 7 s (bands at 10 k-points) and 9 s (bands at 23 k-points) on 4 vCPUs (AMD EPYC).", "s-dftd3, D3 dispersion energies at several volumes (12 atoms): 1 s on 4 vCPUs (AMD EPYC).", "Together these used 22 vCPU-minutes."]}}